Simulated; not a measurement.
{"formula": "CaAlIO6", "space_group": "P-31c", "property": "refractive index and optical absorption", "method": {"name": "r²SCAN by independent particles, moved to HSE06's gap, without excitons, local fields, phonons or spin–orbit coupling", "program": "dft", "known_error": "In our tests on 54 crystals with direct gaps over 1.2 eV, it missed the refractive index measured below the gap by 3% on average, while Abbe numbers were about a quarter too high, and absorption near the edge was often only half the measured."}, "notes": ["If p, d or f levels of I form a band edge, spin–orbit coupling mixes them, which can brighten a weak or forbidden transition, though not one that parity forbids.", "The remaining notes are on the crystal's structure and ground state.", "The gap in r²SCAN is typically 20 to 30% too narrow, by our tests."], "structure": {"cell": {"a": 5, "c": 10.123}, "sites": [["Ca", "2b", 0, 0, 0], ["Al", "2c", "1/3", "2/3", 0.25], ["I", "2d", "2/3", "1/3", 0.25], ["O", "12i", 0.0041, 0.3754, 0.6463]], "relaxed_in": "r²SCAN", "starting_structure": "a calculated one from the Alexandria database"}, "values": {"refractive_index_at_long_wavelengths": 1.78, "electronic_permittivity": 3.15, "refractive_index_at_589_nm": 1.8, "refractive_index_at_589_nm_by_polarisation": {"across c": 1.82, "along c": 1.76}, "birefringence_at_long_wavelengths": 0.049, "birefringence_at_589_nm": 0.053, "abbe_number": 50, "onset_of_direct_absorption_at_1_per_μm_eV": 5.41, "onset_above_band_gap_eV": 0.35, "onset_of_direct_absorption_at_10_per_μm_eV": 5.75, "direct_absorption_at_589_nm_per_μm": 0, "efficiency_of_an_ideal_solar_cell_0.5_μm_thick_by_direct_absorption_percent": 0.0}, "ground_state": {"method": "r²SCAN", "program": "dft", "energy_above_hull_meV_per_atom": 0, "magnetic_order": "none"}, "notes_on_the_results": {"notes": ["Every transition is moved up by 1.24 eV, which makes the least direct gap 5.16 eV, as in HSE06. The band gap in HSE06 is 5.06 eV, and without phonons nothing is absorbed between the two.", "The transition across r²SCAN's least direct gap, at Γ, is forbidden or nearly so: its Kane energy 2|p|²/m is under 0.01 eV. The first transition at that point whose mean Kane energy is 1 eV or more lies 0.37 eV higher.", "The polarisations' onsets lie close together: their spread, from where one reaches 1 per μm to where all do, is 0.06 eV.", "Up to 12 eV, the mean ε₂, smoothed by 0.1 eV, has 5 peaks, of which the lowest in energy and the most prominent are 2.0 at 6.1 eV, 1.9 at 6.7 eV, 2.8 at 9.4 eV and 8.5 at 11.3 eV.", "The onsets share the error of HSE06's gap. In our tests on crystals other than halides to which it gave 4 to 6 eV, HSE06 missed 14 measured band gaps by 0.4 eV on average, nearly always too narrow, and 28 edges of absorption by as much, either way."]}, "run_times": {"this_property": ["HSE06 single point with band energies (18 atoms, 32 k-points, bands at 1 k-point): 15 s on 16 vCPUs (AMD EPYC).", "r²SCAN single point with independent-particle optics (18 atoms, 108 k-points, 126 bands, k·p interpolation between the k-points): 45 s on 4 vCPUs (Intel Xeon).", "r²SCAN single point with independent-particle optics (18 atoms, 108 k-points, 1 k-point for the optics, 40 empty bands): 12 s on 4 vCPUs (AMD EPYC).", "Together these used 7.8 vCPU-minutes."]}}